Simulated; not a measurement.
{"series": "Core levels after adsorption of ammonia and the primary amines, RNH2, on bare Cu(111)", "what_changes": "the group R", "about": "These values are gathered from the members' own records, and the series may have further members that aren't given here. A pair of members is compared in the methods that have both. The methods disagree on it if two put it in opposite orders, each by more than any stated margin, and it's otherwise too close to tell if one is within that margin. Signs are counted likewise. A percentage is null where the mean size is within the margin. Agreement between methods doesn't show that they're right.", "quantities": [{"quantity": "N 1s binding energy from the Fermi level, in eV", "methods_and_checks": ["Plane-wave PAW DFT in VASP 6.6.1, as the difference of total energies with and without a core hole, corrected on a surface for the hole's periodic images. Each functional takes the same structure, which r²SCAN+rVV10 in our DFT code relaxed, mostly from a learned potential's proposal. Each element's binding energies are tied to one measured line, so the functionals' agreement on their size shows little, and it's their changes between members that test them. The runs have a frozen core, and on our test molecules r²SCAN's 2p shifts of Al, Si, P and S were on average 6 to 7% larger than all-electron PySCF's, by up to 0.6 eV, and some metals' were off by as large a share or more. A small shift whose initial- and final-state parts nearly cancel can be off by a larger one. A member with unlike atoms of an element gives the sort that its note names. Unless the quantity names an element, that atom can be of another element from one member to the next, as the one that binds comes first. Outside metals each face has its own zero, its vacuum level, so a change of binding energy between faces includes that of their potentials, and spectra wouldn't show it as it stands. Members can differ in their site and coverage, and their own records have the known errors."], "members": [{"member": "NH3", "note": "1s of N in NH3, bonded to 3 H, and to Cu of the surface", "r²SCAN": 400.03, "RPBE": 400.0, "PBEsol": 399.94}, {"member": "MeNH2", "note": "1s of N in MeNH2, bonded to 2 H and C, and to Cu of the surface; its sort is unchecked against measurements", "r²SCAN": 399.88, "RPBE": 399.89, "PBEsol": 399.85}, {"member": "BuNH2", "note": "1s of N in BuNH2, bonded to 2 H and C, and to Cu of the surface; its sort is unchecked against measurements", "r²SCAN": 399.77, "RPBE": 399.78, "PBEsol": 399.74}, {"member": "tBuNH2", "note": "1s of N in tBuNH2, bonded to 2 H and C, and to Cu of the surface; its sort is unchecked against measurements", "r²SCAN": 399.52, "RPBE": 399.54, "PBEsol": 399.5}, {"member": "aniline", "note": "1s of N in aniline, bonded to 2 H and C, and to Cu of the surface; its sort is unchecked against measurements", "r²SCAN": 400.25, "RPBE": 400.2, "PBEsol": 400.17}], "agreement": {"margin": 0.1, "all methods": {"on_each_member's_sign": {"agree": 5, "disagree": 0}, "on_each_pair's_order": {"agree": 9, "disagree": 0, "too_close_to_tell": 1}}, "RPBE against r²SCAN": {"on_each_member's_sign": {"agree": 5, "disagree": 0}, "on_each_pair's_order": {"agree": 10, "disagree": 0}, "mean_difference": -0.008, "mean_absolute_difference_as_percent_of_the_mean_size": 0.0, "mean_absolute_difference_in_changes_between_members_as_percent_of_their_mean_size": 10.5}, "PBEsol against r²SCAN": {"on_each_member's_sign": {"agree": 5, "disagree": 0}, "on_each_pair's_order": {"agree": 9, "disagree": 0, "too_close_to_tell": 1}, "mean_difference": -0.05, "mean_absolute_difference_as_percent_of_the_mean_size": 0.0, "mean_absolute_difference_in_changes_between_members_as_percent_of_their_mean_size": 11.0}}}, {"quantity": "shift of the named atom's line from the free molecule's, in eV", "methods_and_checks": ["Plane-wave PAW DFT in VASP 6.6.1, as the difference of total energies with and without a core hole, corrected on a surface for the hole's periodic images. Each functional takes the same structure, which r²SCAN+rVV10 in our DFT code relaxed, mostly from a learned potential's proposal. Each element's binding energies are tied to one measured line, so the functionals' agreement on their size shows little, and it's their changes between members that test them. The runs have a frozen core, and on our test molecules r²SCAN's 2p shifts of Al, Si, P and S were on average 6 to 7% larger than all-electron PySCF's, by up to 0.6 eV, and some metals' were off by as large a share or more. A small shift whose initial- and final-state parts nearly cancel can be off by a larger one. A member with unlike atoms of an element gives the sort that its note names. Unless the quantity names an element, that atom can be of another element from one member to the next, as the one that binds comes first. Outside metals each face has its own zero, its vacuum level, so a change of binding energy between faces includes that of their potentials, and spectra wouldn't show it as it stands. Members can differ in their site and coverage, and their own records have the known errors."], "members": [{"member": "NH3", "note": "1s of N in NH3, bonded to 3 H, and to Cu of the surface; counted from free NH3's N bonded to 3 H", "r²SCAN": -0.63, "RPBE": -0.92, "PBEsol": -0.65}, {"member": "MeNH2", "note": "1s of N in MeNH2, bonded to 2 H and C, and to Cu of the surface; counted from free MeNH2's N bonded to 2 H and C; its sort is unchecked against measurements", "r²SCAN": -0.37, "RPBE": -0.58, "PBEsol": -0.37}, {"member": "BuNH2", "note": "1s of N in BuNH2, bonded to 2 H and C, and to Cu of the surface; counted from free BuNH2's N bonded to 2 H and C; its sort is unchecked against measurements", "r²SCAN": -0.13, "RPBE": -0.32, "PBEsol": -0.13}, {"member": "tBuNH2", "note": "1s of N in tBuNH2, bonded to 2 H and C, and to Cu of the surface; counted from free tBuNH2's N bonded to 2 H and C; its sort is unchecked against measurements", "r²SCAN": -0.16, "RPBE": -0.34, "PBEsol": -0.16}, {"member": "aniline", "note": "1s of N in aniline, bonded to 2 H and C, and to Cu of the surface; counted from free aniline's N bonded to 2 H and C; its sort is unchecked against measurements", "r²SCAN": -0.18, "RPBE": -0.39, "PBEsol": -0.21}], "agreement": {"margin": 0.1, "all methods": {"on_each_member's_sign": {"agree": 5, "disagree": 0}, "on_each_pair's_order": {"agree": 7, "disagree": 0, "too_close_to_tell": 3}}, "RPBE against r²SCAN": {"on_each_member's_sign": {"agree": 5, "disagree": 0}, "on_each_pair's_order": {"agree": 7, "disagree": 0, "too_close_to_tell": 3}, "mean_difference": -0.216, "mean_absolute_difference_as_percent_of_the_mean_size": 73.5, "mean_absolute_difference_in_changes_between_members_as_percent_of_their_mean_size": 19.8}, "PBEsol against r²SCAN": {"on_each_member's_sign": {"agree": 5, "disagree": 0}, "on_each_pair's_order": {"agree": 7, "disagree": 0, "too_close_to_tell": 3}, "mean_difference": -0.01, "mean_absolute_difference_as_percent_of_the_mean_size": 3.4, "mean_absolute_difference_in_changes_between_members_as_percent_of_their_mean_size": 6.6}}}, {"quantity": "shift from the substrate's own line, of a surface atom that the species has changed, in eV", "methods_and_checks": ["Plane-wave PAW DFT in VASP 6.6.1, as the difference of total energies with and without a core hole, corrected on a surface for the hole's periodic images. Each functional takes the same structure, which r²SCAN+rVV10 in our DFT code relaxed, mostly from a learned potential's proposal. Each element's binding energies are tied to one measured line, so the functionals' agreement on their size shows little, and it's their changes between members that test them. The runs have a frozen core, and on our test molecules r²SCAN's 2p shifts of Al, Si, P and S were on average 6 to 7% larger than all-electron PySCF's, by up to 0.6 eV, and some metals' were off by as large a share or more. A small shift whose initial- and final-state parts nearly cancel can be off by a larger one. A member with unlike atoms of an element gives the sort that its note names. Unless the quantity names an element, that atom can be of another element from one member to the next, as the one that binds comes first. Outside metals each face has its own zero, its vacuum level, so a change of binding energy between faces includes that of their potentials, and spectra wouldn't show it as it stands. Members can differ in their site and coverage, and their own records have the known errors."], "members": [{"member": "NH3", "note": "2p3/2 of surface Cu bonded to 9 Cu, and to N of the species", "r²SCAN": -0.28, "RPBE": -0.28, "PBEsol": -0.27}, {"member": "MeNH2", "note": "2p3/2 of surface Cu bonded to 9 Cu, and to N of the species; its sort is unchecked against measurements", "r²SCAN": -0.3, "RPBE": -0.29, "PBEsol": -0.28}, {"member": "BuNH2", "note": "2p3/2 of surface Cu bonded to 9 Cu, and to N of the species; its sort is unchecked against measurements", "r²SCAN": -0.3, "RPBE": -0.29, "PBEsol": -0.28}, {"member": "tBuNH2", "note": "2p3/2 of surface Cu bonded to 9 Cu, and to N of the species; its sort is unchecked against measurements", "r²SCAN": -0.3, "RPBE": -0.29, "PBEsol": -0.29}, {"member": "aniline", "note": "2p3/2 of surface Cu bonded to 9 Cu, and to N of the species; its sort is unchecked against measurements", "r²SCAN": -0.26, "RPBE": -0.26, "PBEsol": -0.26}], "agreement": {"margin": 0.1, "all methods": {"on_each_member's_sign": {"agree": 5, "disagree": 0}, "on_each_pair's_order": {"agree": 0, "disagree": 0, "too_close_to_tell": 10}}, "RPBE against r²SCAN": {"on_each_member's_sign": {"agree": 5, "disagree": 0}, "on_each_pair's_order": {"agree": 0, "disagree": 0, "too_close_to_tell": 10}, "mean_difference": 0.006, "mean_absolute_difference_as_percent_of_the_mean_size": 2.1, "mean_absolute_difference_in_changes_between_members_as_percent_of_their_mean_size": null}, "PBEsol against r²SCAN": {"on_each_member's_sign": {"agree": 5, "disagree": 0}, "on_each_pair's_order": {"agree": 0, "disagree": 0, "too_close_to_tell": 10}, "mean_difference": 0.012, "mean_absolute_difference_as_percent_of_the_mean_size": 4.2, "mean_absolute_difference_in_changes_between_members_as_percent_of_their_mean_size": null}}}, {"quantity": "C 1s binding energy from the Fermi level, in eV", "methods_and_checks": ["Plane-wave PAW DFT in VASP 6.6.1, as the difference of total energies with and without a core hole, corrected on a surface for the hole's periodic images. Each functional takes the same structure, which r²SCAN+rVV10 in our DFT code relaxed, mostly from a learned potential's proposal. Each element's binding energies are tied to one measured line, so the functionals' agreement on their size shows little, and it's their changes between members that test them. The runs have a frozen core, and on our test molecules r²SCAN's 2p shifts of Al, Si, P and S were on average 6 to 7% larger than all-electron PySCF's, by up to 0.6 eV, and some metals' were off by as large a share or more. A small shift whose initial- and final-state parts nearly cancel can be off by a larger one. A member with unlike atoms of an element gives the sort that its note names. Unless the quantity names an element, that atom can be of another element from one member to the next, as the one that binds comes first. Outside metals each face has its own zero, its vacuum level, so a change of binding energy between faces includes that of their potentials, and spectra wouldn't show it as it stands. Members can differ in their site and coverage, and their own records have the known errors."], "members": [{"member": "MeNH2", "note": "1s of C in MeNH2, bonded to 3 H and N; its sort is unchecked against measurements", "r²SCAN": 286.0, "RPBE": 285.99, "PBEsol": 285.87}, {"member": "BuNH2", "note": "1s of C in BuNH2, bonded to 2 H, N and C; its own record has a doubt; its sort is unchecked against measurements. With a hole in every cell the work function is under 2 eV, so the species probably draws too many electrons.", "r²SCAN": 285.98, "RPBE": 285.97, "PBEsol": 285.89}, {"member": "tBuNH2", "note": "1s of C in tBuNH2, bonded to N and 3 C; its own record has a doubt; its sort is unchecked against measurements. With a hole in every cell the work function is under 2 eV, so the species probably draws too many electrons.", "r²SCAN": 286.53, "RPBE": 286.55, "PBEsol": 286.54}, {"member": "aniline", "note": "1s of C in aniline, bonded to 2 C and N; its sort is unchecked against measurements", "r²SCAN": 285.81, "RPBE": 285.69, "PBEsol": 285.76}], "agreement": {"margin": 0.1, "all methods": {"on_each_member's_sign": {"agree": 4, "disagree": 0}, "on_each_pair's_order": {"agree": 5, "disagree": 0, "too_close_to_tell": 1}}, "RPBE against r²SCAN": {"on_each_member's_sign": {"agree": 4, "disagree": 0}, "on_each_pair's_order": {"agree": 5, "disagree": 0, "too_close_to_tell": 1}, "mean_difference": -0.03, "mean_absolute_difference_as_percent_of_the_mean_size": 0.0, "mean_absolute_difference_in_changes_between_members_as_percent_of_their_mean_size": 19.3}, "PBEsol against r²SCAN": {"on_each_member's_sign": {"agree": 4, "disagree": 0}, "on_each_pair's_order": {"agree": 5, "disagree": 0, "too_close_to_tell": 1}, "mean_difference": -0.065, "mean_absolute_difference_as_percent_of_the_mean_size": 0.0, "mean_absolute_difference_in_changes_between_members_as_percent_of_their_mean_size": 21.1}}}]}